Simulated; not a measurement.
{"formula": "AgNbO3", "space_group": "Pbcm", "property": "refractive index and optical absorption", "method": {"name": "r²SCAN by independent particles, moved to HSE06's gap, without excitons, local fields, phonons or spin–orbit coupling", "program": "dft", "known_error": "In our tests on 54 crystals with direct gaps over 1.2 eV, it missed the refractive index measured below the gap by 3% on average, while Abbe numbers were about a quarter too high, and absorption near the edge was often only half the measured."}, "notes": ["The onsets share the error of HSE06's gap. In our tests on 25 oxides of early transition metals to which it gave 2 to 4 eV, HSE06 missed the measured gap, mostly an edge of absorption, by 0.4 eV on average, and was usually too wide.", "Coordinates of k are in the reciprocal axes of the conventional cell.", "The remaining notes are on the crystal's structure and ground state.", "A real form can lie above another if it is made at high pressure or temperature. DFT can also misrank two forms, as r²SCAN puts rutile above anatase, and hcp Co above bcc.", "r²SCAN puts Cu's and Ag's filled d levels too high, so such a compound's gap is typically 0.8 to 1.5 eV too narrow, and can close."], "structure": {"cell": {"a": 5.575, "b": 5.639, "c": 15.578}, "sites": [["Ag", "4c", 0.2415, 0.25, 0], ["Ag", "4d", 0.2376, 0.2201, 0.25], ["Nb", "8e", 0.2565, 0.7183, 0.125], ["O", "4c", 0.8088, 0.25, 0], ["O", "4d", 0.3053, 0.7715, 0.25], ["O", "8e", 0.0414, 0.0339, 0.6398], ["O", "8e", 0.461, 0.0413, 0.1102]], "relaxed_in": "r²SCAN", "starting_structure": "a calculated one from the Materials Project"}, "values": {"refractive_index_at_long_wavelengths": 2.36, "electronic_permittivity": 5.55, "refractive_index_at_589_nm": 2.46, "refractive_index_at_589_nm_by_polarisation": {"along a": 2.48, "along b": 2.4, "along c": 2.5}, "birefringence_at_long_wavelengths": 0.082, "birefringence_at_589_nm": 0.104, "abbe_number": 16, "onset_of_direct_absorption_at_1_per_μm_eV": 3.24, "onset_above_band_gap_eV": 0.09, "onset_of_direct_absorption_at_10_per_μm_eV": 3.79, "direct_absorption_at_589_nm_per_μm": 0, "efficiency_of_an_ideal_solar_cell_0.5_μm_thick_by_direct_absorption_percent": 2.5}, "measured": ["The measured optical gap is about 2.8 eV, at an unstated temperature, by optical absorption, on a polycrystal, taken here to be of the form with space group Pbcm (Luo et al., Nature Communications, 2020).", "A measured optical gap includes the effect of vibrations, which usually narrow it, by as much as 1 eV in the widest gaps. The exciton's binding lowers it too, and only some calculations include that. It can lie above a calculated one where the gap is indirect or forbidden, or where it is read from a Tauc plot, which depends on the kind of transition that is assumed."], "ground_state": {"method": "r²SCAN", "program": "dft", "energy_above_hull_meV_per_atom": 15, "magnetic_order": "none"}, "notes_on_the_results": {"notes": ["Every transition is moved up by 1.08 eV, which makes the least direct gap 3.21 eV, as in HSE06. The band gap in HSE06 is 3.16 eV, and without phonons nothing is absorbed between the two.", "The transition across r²SCAN's least direct gap, at a point near k = (0.5, 0.47, 0), is weak: its Kane energy 2|p|²/m is 0.34 eV, as a mean over polarisations (0.52 along a, 0.51 along b and 0.00 along c). Several states lie at each end, and the Kane energy is summed over those at one end. The first transition at that point whose mean Kane energy is 1 eV or more lies 1.70 eV higher.", "Some polarisation reaches 1 per μm at 3.22 eV, and at 3.32 eV all of them do, a spread of 0.10 eV. By axis, it is first reached at 3.23 eV along a, 3.22 eV along b and 3.32 eV along c.", "Up to 10 eV, the mean ε₂, smoothed by 0.1 eV, has peaks of 6.1 at 5.8 eV, 6.5 at 7.3 eV and 4.3 at 9.2 eV.", "Sunlight (AM1.5G) offers 1.2 mA/cm² above the band gap of 3.16 eV, of which a film 500 nm thick on a mirror, with no reflection at its front, absorbs 1.0. With only the radiative loss of a perfect absorber with that gap, a film's efficiency would be 2.5%.", "The remaining notes are on the crystal's structure and ground state.", "The crystal's relaxation began in space group Pmc2_1 with 40 atoms in the primitive cell, and ended within 0.03 Å of the higher symmetry of space group Pbcm.", "The crystal lies 15 meV per atom above another structure of this formula, one built by analogy in space group C2/m."]}, "run_times": {"this_property": ["HSE06 single point with band energies (40 atoms, 18 k-points, bands at 11 k-points): 93 s on 16 vCPUs (AMD EPYC).", "r²SCAN single point with independent-particle optics (40 atoms, 32 k-points, 16-point k-mesh for the optics, 350 bands, k·p interpolation between the k-points): 3.7 min on 4 vCPUs (AMD EPYC).", "r²SCAN single point with independent-particle optics (40 atoms, 32 k-points, 1 k-point for the optics, 95 empty bands): 1.7 min on 4 vCPUs (AMD EPYC).", "Together these used 46 vCPU-minutes."]}}